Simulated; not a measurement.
{"title": "Selective deposition: Hf(NMe₂)₄ [tetrakis(dimethylamido)hafnium] on a layer of the inhibitor hexyne [3-hexyne] on bare Co(0001)", "layer": {"each_molecule_binds_by": "hexyne → C₆H₉* + ½ H₂", "molecules_in_the_full_cell": 5, "molecules_per_nm2": 3.4, "note": "The layer is taken as given here, whether or not it would form and last at a process's temperature."}, "notation": "A star marks what is bound to the surface, and an inhibitor's group is written as its formula in square brackets.", "series": [{"series": "Selective deposition: Hf(NMe₂)₄ [tetrakis(dimethylamido)hafnium] on a layer of hexyne [3-hexyne] on each surface", "what_changes": "the surface"}, {"series": "Selective deposition: each precursor on a layer of hexyne [3-hexyne] on bare Co(0001)", "what_changes": "the precursor"}, {"series": "Selective deposition: Hf(NMe₂)₄ [tetrakis(dimethylamido)hafnium] on a layer of each inhibitor on bare Co(0001)", "what_changes": "the inhibitor"}], "method": {"slab": "The slab was cut from the bulk crystal, with 4 atomic layers. The lowest 2 are held at the bulk's places. Its pattern was then repeated in a wider cell. Learned potentials proposed the layer's packing. For this record DFT relaxed all but the 56 held atoms of the slab's 187 (Co₁₁₂C₃₀H₄₅), in a periodic cell of 13.03 by 13.03 Å at 120° (1.47 nm²) that is 30 Å high. Those atoms and that height are the full layer's.", "dft": "Plane-wave PAW DFT, with a cutoff of 510 eV (around which the plane waves fade out), a 2×2 mesh of k-points shifted from Γ by 0.5 and 0.5 of a step, Gaussian smearing of 0.2 eV and a dipole correction. Each gas is one molecule in a box, at the same cutoff. Structures were converged on r²SCAN+rVV10's own forces, to 0.05 eV/Å, or at worst 0.1, unless a doubt says otherwise, by our optimiser, in which a learned potential only chooses the next point. Each energy is then a single point with a search for lower electronic states, magnetic ones included. That search keeps the slab's magnetic order. The values in optB88-vdW and rev-vdW-DF2 are such single points on r²SCAN+rVV10's structures, and not those methods' own minima or saddles.", "search": "The structures were proposed by the potential PET-OMat (PET-OMat-S 1.0, learned from PBE with spin), with D3(BJ) added. For binding, the whole precursor was dropped on the layer from up to 26 starts, and the lowest were briefly annealed with the layer. A reaction's own start counts as bound too, unless the potential's way in to it has a hump that would hinder it. A lower start behind such a hump is noted, or listed as a reaction if it binds by over 1.8 eV. Each search's energies count from the lowest, in DFT, of a few forms of the layer alone, among them any lower one that it had itself made. These reactions were searched, unless a note says otherwise: up to three sorts with the face itself, at the roomiest places that the layer leaves, and the likeliest of a few sorts of attack on the inhibitor. For each, the precursor was lowered into the layer from up to 26 starts, held with its bonds half made, and annealed. The lowest structures were climbed to saddles, or scanned along those bonds. Where the top was low, the precursor was also drawn back out by stages, to look for a higher point on its way in. DFT then converged the best path's top and its products, but didn't follow the path between them. A saddle has a negative curvature in DFT along the reacting bonds, and may have soft unstable motions besides. Where none was reached, the top is a structure that springs held, without the springs' energy, which can lie above or below the true saddle. Where the way in has a top too, the values are for the one whose free energy at 500 K is estimated to be higher, and each rate takes whichever is higher by its own method and temperature. A second learned potential also annealed some of the best structures, and its structure is used where DFT found that clearly lower. A lower pose or path, or another reaction altogether, may exist.", "states": "All of these are r²SCAN+rVV10's, unless a key names another method. An atom's number is its place in the cell, and a bonded neighbour is any atom within about 1.3 times the sum of the covalent radii, which at a saddle can be a mere contact. Energies count from the surface before the step, with any arriving gas far away. Atoms' moments are Hirshfeld's. The dipole is the whole cell's, and is positive where its positive end is on top. The room above a site is the mean distance to the inhibitors' nearest heavy atom from points 1.5, 3 and 4.5 Å above it, each counted up to 6 Å. Positions are those of the precursor and the atoms that hold it, with the vacuum along +z.", "rates": "Rates are by transition-state theory, from each named method's energies on r²SCAN+rVV10's structures, with a value for each temperature. The spread is the range of the methods' logarithms. rev-vdW-DF2 and optB88-vdW are close kin, so their agreement shows little. Gases are ideal, with their translation, rigid rotation, symmetry number and spin. Estimated vibrations come from a rule of ours, which turns a gas's rigid motions into soft vibrations and is fitted to calculated ones, so their prefactors are only typical ones. On 919 calculated states, most of them outside that fit, it misses the free energy's thermal part by 12% on average (about 13-fold in a rate at 280 °C), and by far more with bulky ligands, so it's shifted to match a like calculated state where there is one. For a bulky precursor that is bonded or reacting on an insulator's layer, that shift instead comes from fits of ours to how tightly its structure is held, made on about 4,000 calculated states. With each face left out in turn, they miss those states' thermal part by 5% on average (about threefold in a rate at 250 °C). They're less sure in the most crowded states, and at a top that is no saddle. On a conductor's layer the same fits are used, and are less sure, since they were made on insulators. They're corrected there by half of their mean miss on the clean face, for that precursor or else for others. Every site is taken to cover 0.2 nm², to match the calculated one, to ignore its neighbours and to trap each molecule that strikes it while it's empty. Desorption follows from that by detailed balance. “At once” marks a constant over kT/h, about 10¹³ s⁻¹, where this theory fails and no spread is given. A reaction's rate is how fast an unreacted site is converted for good, if that were its only reaction. A product can fall back until its by-product leaves, or until a further step uses it up, which is assumed to take a second. Only the time that a site spends unreacted is counted, so a rate can exceed that step's. An H atom that splits off an arriving molecule on a metal is assumed not to return. The rate includes the wait for a molecule, so it can't exceed the collisions, and methods that all reach that limit may still differ on the barrier. Tunnelling, other conformers and a weakly bound molecule's free gliding are left out, so the spread isn't the whole error. These are single steps on an ideal face, and not rates of growth."}, "known_errors": ["This method's transition states missed our check against measurements: r²SCAN+rVV10 put 18 of 19, mostly of small molecules on silicon and metals, lower against the gas than experiments do, and was off by 0.38 eV on average (76% of their mean size, or 3.7 decades in a rate at 250 °C), and rev-vdW-DF2 by 0.30 eV (59%). A second check judged r²SCAN+rVV10's mean errors by pass marks that we fixed beforehand. Its measurements are mostly of small molecules, and its desorptions mostly of weakly bound ones, near 200 K. The 55 free-energy barriers to desorption from metals were 22% off, mostly too high, which passes, but is no better than guessing one value for all (rev-vdW-DF2 was 30% off, mostly too low, and misses). Without Au and Ag r²SCAN+rVV10's error is 32%, which would miss. The 31 on bare oxides and graphite were 18% off, which passes (rev-vdW-DF2 was 29% off, and misses). The 20 prefactors of desorption were 1.5 decades off, mostly too high, which only just passes, but is no better than guessing one value for all. The 16 free-energy barriers to a first reaction on metals were 26% off, mostly too low, which misses (rev-vdW-DF2 was 26% off, mostly too low, and misses). The 14 free-energy barriers to a layer's decomposition on metals were 51% off, mostly too high, which misses, and is no better than guessing one value for all (rev-vdW-DF2 was 50% off, and misses). The worst was four times too high, in a perfect layer that left its fragments no free site, and 3 more layers gave no value. The 10 chances that a precursor reacts at a collision were 4.2 decades off, too high in 8, which misses, and is no better than guessing one value for all (rev-vdW-DF2 was 4.0 decades off, too high in 8, and misses). About half of those references are our estimates from the dose that saturates a face, whereas the calculation is for its best site. The 12 chances that H₂ or CH₄ reacts at a collision with a metal were 1.6 decades off, too high in 12, which passes (rev-vdW-DF2 was 1.0 decades off, too high in 10, and passes). The 43 full layers' densities were 27% off, which misses. On metals the outcome was right for 42 of 43 molecules that react on heating, and 18 of 27 that leave whole, which misses. Another 5 of its slowest cases hadn't ended. No rate was checked for a precursor of Mo, Ru or Hf, on a native oxide, or for any precursor on a layer.", "The layer is one packing in a small periodic cell, on an ideal slab, and a missing molecule repeats in every cell. A real layer has a range of gaps, and boundaries and dirt, and can spread aside to make room. A co-reactant can also change it, as by hydrolysing a silane's remaining ligands. So these numbers don't say whether a real film grows. No barrier in a layer has been checked against a measurement.", "Forty cases on layers were searched again, from another seed and with twice the effort. In r²SCAN+rVV10, 76 bound states moved by 0.06 eV on average (5% of the binding), and three were lower by 0.2 to 0.9 eV. 126 reactions' tops moved by 0.15 eV (13% of their mean distance from the gas's level): 12 were lower by 0.2 to 1.3 eV, and 14 higher by 0.2 to 1.0. So the fastest rate at 250 °C moved over a hundredfold on 17 of 75 faces. Both searches share their potentials and their rules for sites, and can miss the same path.", "Outside the rates, energies are electronic ones, extrapolated to no smearing, with no zero-point, thermal or entropy terms and no spin–orbit coupling. They hold for this slab and coverage, and the slab's size wasn't varied for this case.", "These are calculated steps on ideal slabs, and no forecast of whether or where a film grows, even where the methods agree. A rule that we built on such steps called 22 of 50 published cases of selective deposition rightly (44%), where always saying “no selectivity” gets 25."], "on_the_full_layer": {"the_layer_alone": {"room_above_the_roomiest_site_Å": 2.6, "moments_muB": {"cell": 197.44}, "work_function_eV": 3.31, "cell's_moment_by_method_muB": {"r²SCAN+rVV10": 197.4, "rev-vdW-DF2": 178.7, "optB88-vdW": 177.7}, "dipole_e_Å": 1.5}, "binding": {"value": {"quantity": "adsorption energy of the whole precursor, which is negative where it binds", "eV": {"r²SCAN+rVV10": -0.76, "optB88-vdW": -0.96, "rev-vdW-DF2": -0.65}, "agreement": "The slab's 3 methods with dispersion agree on the sign, and span 0.31 eV, or 41% of r²SCAN+rVV10's value."}, "held_by": "no bond or hydrogen bond, going by distances", "shortest_distances_Å": {"its Hf to an inhibitor's H": 3.43}, "height_of_its_Hf_above_the_undisturbed_layer's_highest_heavy_atom_Å": 3.2, "bader_charge_of_the_bound_molecule_e": 0.01}, "reactions": [{"sort": "scission of its Hf–NMe₂ bond", "equation": "Hf(NMe₂)₄ → Hf(NMe₂)₃* + NMe₂*"}, {"sort": "scission of one of its C–H bonds", "equation": "Hf(NMe₂)₄ → C₈H₂₃HfN₄* + H*, by C–H scission", "outcome": "DFT converged a saddle, which in the learned potential leads from the whole precursor to the products.", "doubts": ["Its way in between the inhibitors wasn't followed all the way from the gas, and may have a higher point.", "Some of these results are doubtful; see the notes after them."], "values": [{"quantity": "energy of the saddle, from the layer and the gas apart", "eV": {"r²SCAN+rVV10": 1.47, "optB88-vdW": 1.33, "rev-vdW-DF2": 1.59}, "agreement": "The slab's 3 methods with dispersion agree on the sign, and span 0.26 eV, or 18% of r²SCAN+rVV10's value."}, {"quantity": "barrier, from the bound precursor to the saddle", "eV": {"r²SCAN+rVV10": 2.22, "optB88-vdW": 2.29, "rev-vdW-DF2": 2.25}, "agreement": "The slab's 3 methods with dispersion span 0.07 eV, or 3% of r²SCAN+rVV10's value."}, {"quantity": "reaction energy with all the products on the surface, from the layer and the gas apart", "eV": {"r²SCAN+rVV10": 0.34, "optB88-vdW": 0.26, "rev-vdW-DF2": 0.53}, "agreement": "The slab's 3 methods with dispersion agree on the sign, and span 0.27 eV, or 79% of r²SCAN+rVV10's value."}], "states": [{"state": "the reaction's top", "energy_eV": 1.47, "lengths_Å": {"C189–H193": 1.81, "H193–Co97": 1.78, "C189–Co97": 3.04}, "height_of_its_Hf_above_the_undisturbed_layer's_highest_heavy_atom_Å": 2.0, "bonded_neighbours_Å": {"Co97": "H193 1.78, 9 Co at 2.36 to 2.48", "C189": "H192 1.08, H194 1.08, N190 1.34", "H193": "Co97 1.78"}, "bader_charges_e": {"Co97": 0.05, "C189": 0.51, "H193": -0.23}, "moments_muB": {"cell": 197.84, "Co97": 1.75, "C189": 0.07, "H193": 0.0}, "work_function_eV": 2.52, "dipole_e_Å": 2.14}, {"state": "the products on the surface", "energy_eV": 0.34, "lengths_Å": {"C189–H193": 6.39, "H193–Co97": 1.72, "C189–Co97": 7.98}, "height_of_its_Hf_above_the_undisturbed_layer's_highest_heavy_atom_Å": 3.1, "bonded_neighbours_Å": {"Co97": "H193 1.72, 9 Co at 2.39 to 2.46", "C189": "H192 1.09, H194 1.09, N190 1.37, Hf188 2.52", "H193": "Co97 1.72, Co88 1.74, Co85 1.75"}, "bader_charges_e": {"Co97": 0.1, "C189": 0.25, "H193": -0.37}, "moments_muB": {"cell": 198.59, "Co97": 1.79, "C189": 0.4, "H193": 0.0}, "work_function_eV": 3.15, "dipole_e_Å": 1.63}], "positions_Å": {"the reaction's top": "Co97 -3.71 10.71 12.05; Hf188 -2.47 10.92 18.16; C189 -3.53 10.78 15.08; N190 -2.96 10.25 16.18; C191 -3.00 8.78 16.27; H192 -3.55 11.86 15.02; H193 -2.66 10.74 13.50; H194 -4.31 10.24 14.57; H195 -3.94 8.42 16.70; H196 -2.18 8.42 16.90; H197 -2.86 8.34 15.29; C198 -4.09 13.10 19.66; N199 -2.99 12.78 18.77; C200 -2.24 13.98 18.45; H201 -4.78 13.82 19.20; H202 -4.65 12.21 19.93; H203 -3.72 13.56 20.59; H204 -1.45 13.79 17.72; H205 -1.77 14.41 19.34; H206 -2.90 14.75 18.03; C207 -5.09 9.79 18.82; N208 -3.70 9.72 19.20; C209 -3.44 8.68 20.17; H210 -5.25 10.54 18.03; H211 -5.73 10.07 19.67; H212 -5.46 8.83 18.42; H213 -2.38 8.66 20.43; H214 -4.01 8.84 21.09; H215 -3.72 7.69 19.78; C216 0.22 11.43 19.59; N217 -0.61 10.50 18.86; C218 0.09 9.25 18.65; H219 -0.30 12.38 19.75; H220 0.50 11.03 20.57; H221 1.15 11.65 19.05; H222 -0.53 8.52 18.13; H223 1.00 9.39 18.05; H224 0.39 8.80 19.61"}, "notes_on_the_results": {"doubts": ["Its product has a HfC₈H₂₃N₄ with no bond to the face or the layer. Whether that would stay wasn't calculated."]}}], "not_searched": ["No attack on the inhibitor was searched, since none of the usual sorts suits it and this precursor."], "rates": {"celsius": [150, 250, 350], "gas_pressure_Pa": 10, "log10_collisions_with_a_site_per_second": [4.1, 4.1, 4.0], "the_whole_molecule": {"vibrations": "estimated", "entropy_of_adsorption_J_per_mol_K_at_250_C_and_1_bar": -215, "desorption": {"log10_prefactor_per_second_at_250_C": 19.1, "arrhenius_activation_energy_eV_at_250_C": {"r²SCAN+rVV10": 0.64, "optB88-vdW": 0.85}, "log10_rate_constant_per_second": {"r²SCAN+rVV10": [11.4, 12.9, "at once"], "rev-vdW-DF2": [12.6, "at once", "at once"], "optB88-vdW": [9.0, 10.9, 12.2], "spread": [3.6, null, null]}}, "log10_share_of_sites_taken_if_it_did_not_react": {"r²SCAN+rVV10": [-7.3, -8.8, -9.8], "rev-vdW-DF2": [-8.5, -9.8, -10.7], "optB88-vdW": [-4.8, -6.8, -8.2], "spread": [3.7, 3.0, 2.5]}}, "reactions": [{"equation": "Hf(NMe₂)₄ → Hf(NMe₂)₃* + NMe₂*"}, {"equation": "Hf(NMe₂)₄ → C₈H₂₃HfN₄* + H*, by C–H scission", "note": "By r²SCAN+rVV10 at 350 °C its H could return within a second, so its rate holds only if that H is carried off.", "vibrations": "estimated", "over_its_transition_state_from_the_bound_molecule": {"log10_prefactor_per_second_at_250_C": 11.0, "arrhenius_activation_energy_eV_at_250_C": {"r²SCAN+rVV10": 2.07, "rev-vdW-DF2": 2.1, "optB88-vdW": 2.14}, "log10_rate_constant_per_second": {"r²SCAN+rVV10": [-13.7, -9.0, -5.8], "rev-vdW-DF2": [-14.0, -9.2, -6.0], "optB88-vdW": [-14.5, -9.6, -6.3], "spread": [0.8, 0.6, 0.5]}}, "log10_reverse_rate_constant_per_second": {"r²SCAN+rVV10": [-2.8, -0.2, 1.6], "rev-vdW-DF2": [-2.0, 0.4, 2.1], "optB88-vdW": [-2.1, 0.4, 2.1], "spread": [0.8, 0.6, 0.5]}, "log10_chance_that_a_colliding_molecule_reacts_before_it_leaves": {"r²SCAN+rVV10": [-25.1, -21.9, -19.7], "rev-vdW-DF2": [-26.6, -23.1, -20.7], "optB88-vdW": [-23.4, -20.5, -18.5], "spread": [3.2, 2.6, 2.2]}, "log10_rate_per_site_per_second_if_it_were_the_only_reaction": {"r²SCAN+rVV10": [-21.0, -17.8, -15.6], "rev-vdW-DF2": [-22.5, -19.0, -16.6], "optB88-vdW": [-19.3, -16.4, -14.5], "spread": [3.2, 2.6, 2.1]}}]}}, "on_the_layer_with_one_molecule_missing": {"the_layer_alone": {"room_above_the_roomiest_site_Å": 3.7, "moments_muB": {"cell": 197.78}, "work_function_eV": 3.44, "cell's_moment_by_method_muB": {"r²SCAN+rVV10": 197.8, "rev-vdW-DF2": 180.1, "optB88-vdW": 179.2}, "dipole_e_Å": 1.39}, "binding": {"value": {"quantity": "adsorption energy of the whole precursor, which is negative where it binds", "eV": {"r²SCAN+rVV10": -0.89, "optB88-vdW": -1.04, "rev-vdW-DF2": -0.71}, "agreement": "The slab's 3 methods with dispersion agree on the sign, and span 0.33 eV, or 37% of r²SCAN+rVV10's value."}, "held_by": "no bond or hydrogen bond, going by distances", "shortest_distances_Å": {"its H to the face's Co": 2.64}, "height_of_its_Hf_above_the_undisturbed_layer's_highest_heavy_atom_Å": 2.2, "bader_charge_of_the_bound_molecule_e": -0.01}, "reactions": [{"sort": "scission of its Hf–NMe₂ bond", "equation": "Hf(NMe₂)₄ → Hf(NMe₂)₃* + NMe₂*"}, {"sort": "scission of one of its C–H bonds", "equation": "Hf(NMe₂)₄ → C₈H₂₃HfN₄* + H*, by C–H scission", "outcome": "DFT converged a saddle, which in the learned potential leads from the whole precursor to the products. On the way in between the inhibitors, the potential found no hump that lay above both its own top of the reaction and a level 1.1 eV under the gas.", "values": [{"quantity": "energy of the saddle, from the layer and the gas apart", "eV": {"r²SCAN+rVV10": 0.16, "optB88-vdW": -0.07, "rev-vdW-DF2": 0.21}, "agreement": "The slab's 3 methods with dispersion disagree on the sign, and span 0.28 eV, or 175% of r²SCAN+rVV10's value."}, {"quantity": "barrier, from the bound precursor to the saddle", "eV": {"r²SCAN+rVV10": 1.04, "optB88-vdW": 0.97, "rev-vdW-DF2": 0.92}, "agreement": "The slab's 3 methods with dispersion span 0.12 eV, or 12% of r²SCAN+rVV10's value."}, {"quantity": "reaction energy with all the products on the surface, from the layer and the gas apart", "eV": {"r²SCAN+rVV10": -0.55, "optB88-vdW": -0.49, "rev-vdW-DF2": -0.24}, "agreement": "The slab's 3 methods with dispersion agree on the sign, and span 0.31 eV, or 56% of r²SCAN+rVV10's value."}], "states": [{"state": "the reaction's top", "energy_eV": 0.16, "lengths_Å": {"C174–H178": 1.73, "H178–Co102": 1.59, "C174–Co102": 2.35}, "height_of_its_Hf_above_the_undisturbed_layer's_highest_heavy_atom_Å": 1.3, "bonded_neighbours_Å": {"Co102": "H178 1.59, C174 2.35, 9 Co at 2.41 to 2.52", "C174": "H179 1.09, H177 1.10, N175 1.39, Co102 2.35", "H178": "Co102 1.59"}, "bader_charges_e": {"Co102": 0.09, "C174": 0.34, "H178": -0.17}, "moments_muB": {"cell": 197.53, "Co102": 1.53, "C174": -0.08, "H178": -0.02}, "work_function_eV": 3.05, "dipole_e_Å": 1.71}, {"state": "the products on the surface", "energy_eV": -0.55, "lengths_Å": {"C174–H178": 2.87, "H178–Co102": 1.71, "C174–Co102": 2.17}, "height_of_its_Hf_above_the_undisturbed_layer's_highest_heavy_atom_Å": 0.9, "bonded_neighbours_Å": {"Co102": "H178 1.71, C174 2.17, 9 Co at 2.35 to 2.59", "C174": "H179 1.10, H177 1.14, N175 1.43, Co102 2.17, Co106 2.24", "H178": "Co102 1.71, Co98 1.74, Co97 1.75"}, "bader_charges_e": {"Co102": 0.19, "C174": 0.11, "H178": -0.35}, "moments_muB": {"cell": 198.21, "Co102": 1.67, "C174": 0.01, "H178": 0.0}, "work_function_eV": 3.18, "dipole_e_Å": 1.6}], "positions_Å": {"the reaction's top": "Co102 5.16 0.25 12.14; Hf173 4.49 0.10 17.45; C174 5.58 0.39 14.45; N175 4.69 -0.10 15.40; C176 4.20 -1.44 15.11; H177 6.34 -0.33 14.11; H178 4.72 1.29 13.26; H179 6.04 1.33 14.74; H180 3.49 -1.43 14.26; H181 3.65 -1.85 15.98; H182 5.01 -2.13 14.86; C183 4.45 2.88 18.96; N184 5.09 1.91 18.09; C185 6.41 2.35 17.68; H186 4.34 3.85 18.45; H187 3.45 2.53 19.24; H188 5.03 3.05 19.87; H189 6.88 1.63 17.01; H190 7.09 2.49 18.54; H191 6.36 3.31 17.14; C192 2.64 -0.27 19.62; N193 2.64 -0.33 18.17; C194 1.39 -0.81 17.65; H195 3.62 0.05 20.00; H196 2.43 -1.26 20.07; H197 1.89 0.43 20.01; H198 1.40 -0.81 16.56; H199 1.18 -1.84 17.99; H200 0.54 -0.19 17.97; C201 5.36 -2.69 18.38; N202 5.75 -1.30 18.24; C203 7.11 -1.10 18.69; H204 4.33 -2.84 18.06; H205 6.00 -3.35 17.76; H206 5.45 -3.04 19.42; H207 7.82 -1.70 18.10; H208 7.41 -0.05 18.60; H209 7.24 -1.39 19.74"}}], "not_searched": ["No attack on the inhibitor was searched, since none of the usual sorts suits it and this precursor."], "rates": {"celsius": [150, 250, 350], "gas_pressure_Pa": 10, "log10_collisions_with_a_site_per_second": [4.1, 4.1, 4.0], "the_whole_molecule": {"vibrations": "estimated", "entropy_of_adsorption_J_per_mol_K_at_250_C_and_1_bar": -215, "desorption": {"log10_prefactor_per_second_at_250_C": 19.1, "arrhenius_activation_energy_eV_at_250_C": {"r²SCAN+rVV10": 0.78, "optB88-vdW": 0.93}, "log10_rate_constant_per_second": {"r²SCAN+rVV10": [9.8, 11.6, 12.8], "rev-vdW-DF2": [12.0, "at once", "at once"], "optB88-vdW": [8.0, 10.2, 11.6], "spread": [4.0, null, null]}}, "log10_share_of_sites_taken_if_it_did_not_react": {"r²SCAN+rVV10": [-5.7, -7.5, -8.8], "rev-vdW-DF2": [-7.8, -9.3, -10.2], "optB88-vdW": [-3.9, -6.1, -7.5], "spread": [3.9, 3.2, 2.7]}}, "reactions": [{"equation": "Hf(NMe₂)₄ → Hf(NMe₂)₃* + NMe₂*"}, {"equation": "Hf(NMe₂)₄ → C₈H₂₃HfN₄* + H*, by C–H scission", "note": "By r²SCAN+rVV10 at 150 °C its H could return within a second, so its rate holds only if that H is carried off.", "vibrations": "estimated", "over_its_transition_state_from_the_bound_molecule": {"log10_prefactor_per_second_at_250_C": 11.7, "arrhenius_activation_energy_eV_at_250_C": {"r²SCAN+rVV10": 0.9, "rev-vdW-DF2": 0.77, "optB88-vdW": 0.82}, "log10_rate_constant_per_second": {"r²SCAN+rVV10": [1.0, 3.0, 4.4], "rev-vdW-DF2": [2.5, 4.3, 5.5], "optB88-vdW": [1.9, 3.7, 5.0], "spread": [1.5, 1.3, 1.1]}}, "log10_reverse_rate_constant_per_second": {"r²SCAN+rVV10": [5.3, 7.0, 8.2], "rev-vdW-DF2": [8.5, 9.5, 10.3], "optB88-vdW": [8.8, 9.8, 10.5], "spread": [3.5, 2.8, 2.3]}, "log10_chance_that_a_colliding_molecule_reacts_before_it_leaves": {"r²SCAN+rVV10": [-8.9, -8.6, -8.4], "rev-vdW-DF2": [-9.4, -9.1, -8.8], "optB88-vdW": [-6.2, -6.4, -6.6], "spread": [3.2, 2.7, 2.2]}, "log10_rate_per_site_per_second_if_it_were_the_only_reaction": {"r²SCAN+rVV10": [-4.7, -4.5, -4.4], "rev-vdW-DF2": [-5.3, -5.0, -4.8], "optB88-vdW": [-2.0, -2.3, -2.5], "spread": [3.3, 2.7, 2.3]}}]}}, "run_times": ["annealing of the layer with the learned potential PET-OMat and D3(BJ), 2 runs (172 to 187 atoms): 346 to 736 s each on 16 vCPUs (AMD EPYC).", "search for the precursor's poses on the layer with the learned potential PET-OMat and D3(BJ), 2 runs (209 to 224 atoms): 742 to 1,386 s each on 16 vCPUs (AMD EPYC).", "search for the precursor's reaction in the layer with the learned potential PET-OMat and D3(BJ), 4 runs (209 to 224 atoms): 1,453 to 3,381 s each on 16 vCPUs (AMD EPYC).", "r²SCAN+rVV10 relaxation of a molecule in the DFT code, with the learned potential PET-MAD choosing the steps (37 atoms): 169 s on 16 vCPUs (AMD EPYC).", "r²SCAN+rVV10 single point of a molecule in the DFT code, with a search for lower electronic states (37 atoms): 47 s on 16 vCPUs (AMD EPYC).", "r²SCAN+rVV10 relaxation, with the learned potential PET-OMat choosing the steps, 15 runs (172 to 224 atoms): 577 to 1,964 s each on 32 vCPUs (AMD EPYC, Intel Xeon).", "anneals by molecular dynamics, and relaxations with a learned potential, and not DFT, 8 runs (209 to 224 atoms): 174 to 269 s each on one shared H100.", "r²SCAN+rVV10 single point, with a search for lower electronic states, 11 runs (172 to 224 atoms): 501 to 2,570 s each on 32 vCPUs (AMD EPYC, Intel Xeon).", "r²SCAN+rVV10 held relaxation, with the learned potential PET-OMat choosing the steps (224 atoms): 1,727 s on 32 vCPUs (Intel Xeon).", "r²SCAN+rVV10 search for a saddle in the DFT code, with the learned potential PET-OMat choosing the steps, 6 runs (209 to 224 atoms): 902 to 12,798 s each on 32 vCPUs (AMD EPYC, Intel Xeon).", "rev-vdW-DF2 single point, with a search for lower electronic states, 11 runs (172 to 224 atoms): 364 to 1,203 s each on 32 vCPUs (AMD EPYC, Intel Xeon).", "optB88-vdW single point, with a search for lower electronic states, 11 runs (172 to 224 atoms): 268 to 1,106 s each on 32 vCPUs (AMD EPYC, Intel Xeon).", "rev-vdW-DF2 single point of a molecule in the DFT code, with a search for lower electronic states (37 atoms): 23 s on 16 vCPUs (AMD EPYC).", "optB88-vdW single point of a molecule in the DFT code, with a search for lower electronic states (37 atoms): 24 s on 16 vCPUs (AMD EPYC)."]}